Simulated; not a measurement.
{"formula": "KFeAs2O7", "space_group": "P-1", "property": "magnetic ground state among collinear orders", "method": {"name": "r²SCAN+U (U = 2.5 eV on Fe)", "program": "dft", "known_error": "On oxides and halides with a U in our tests, it told rightly whether a magnet has a net moment or is an antiferromagnet in 158 of 184, missed measured ordered moments by 0.3 μB on average, and gave an order to 10 of 11 that really have none. Its competing phases and elements may have used any of our builds. Put on one zero, their energies agreed within 0.13 meV per atom in nine of ten, but about one magnetic run in fifty ended in another state."}, "notes": ["The moments are spins alone, and a site's is that within a sphere whose radius is about 0.4 of its atom's shortest bond.", "A label such as Fe1 counts that element's sites, in the structure's order.", "In our tests on oxides, the gap in r²SCAN with a U missed measured ones by 0.5 eV on average, and was about as often too wide as too narrow."], "caution": "Some of these results are doubtful; see the notes after them.", "structure": {"cell": {"a": 7.668, "b": 8.411, "c": 10.145, "alpha": 89.38, "beta": 89.68, "gamma": 73.73}, "sites": [["K", "2i", 0.1581, 0.4612, 0.1753], ["K", "2i", 0.1816, 0.9406, 0.3252], ["Fe", "2i", 0.234, 0.7342, 0.9069], ["Fe", "2i", 0.2335, 0.2289, 0.5995], ["As", "2i", 0.125, 0.6654, 0.6038], ["As", "2i", 0.1549, 0.1468, 0.9231], ["As", "2i", 0.4381, 0.3234, 0.8551], ["As", "2i", 0.4504, 0.7958, 0.6331], ["O", "2i", -0.0012, 0.7119, 0.9911], ["O", "2i", 0.0031, 0.2169, 0.5134], ["O", "2i", 0.0798, 0.7789, 0.7421], ["O", "2i", 0.1055, 0.181, 0.7633], ["O", "2i", 0.1063, 0.4746, 0.621], ["O", "2i", 0.1875, 0.9556, 0.9809], ["O", "2i", 0.2716, 0.4978, 0.8725], ["O", "2i", 0.3319, 0.9802, 0.5746], ["O", "2i", 0.3333, 0.2623, 0.419], ["O", "2i", 0.3498, 0.6535, 0.558], ["O", "2i", 0.3617, 0.6673, 0.0891], ["O", "2i", 0.366, 0.1827, 0.9562], ["O", "2i", 0.4478, 0.7592, 0.796], ["O", "2i", 0.4531, 0.2456, 0.702]], "relaxed_in": "r²SCAN+U (U = 2.5 eV on Fe)", "starting_structure": "a calculated one from the Materials Project"}, "values": {"magnetic_order": "ferrimagnetic", "kind_of_order_is_decided_in_this_method": true, "net_moment_μB_per_formula_unit": 0.0, "site_moments_μB": {"Fe1": 4.02, "Fe2": -4.07, "O1": 0.07, "O2": -0.07, "O3": 0.07, "O4": -0.06, "O5": -0.06, "O6": 0.08, "O7": 0.08, "O8": -0.06, "O9": -0.07, "O11": 0.05, "O13": 0.07, "O14": -0.07}, "list_of_orders": [{"order": "spins opposed in none of the Fe1–Fe1 pairs at 5.16 Å, none of the Fe1–Fe2 pairs at 5.17 Å, all of the Fe2–Fe2 pairs at 5.18 Å and all of the Fe1–Fe1 pairs at 5.25 Å", "energy_meV_per_magnetic_atom": -10.6}, {"order": "the ground state's order (spins opposed in none of the Fe1–Fe1 pairs at 5.16 Å, all of the Fe1–Fe2 pairs at 5.17 Å, none of the Fe2–Fe2 pairs at 5.18 Å and none of the Fe1–Fe1 pairs at 5.25 Å)", "energy_meV_per_magnetic_atom": -10.5}, {"order": "spins opposed in all of the Fe1–Fe1 pairs at 5.16 Å, none of the Fe1–Fe2 pairs at 5.17 Å, all of the Fe2–Fe2 pairs at 5.18 Å and all of the Fe1–Fe1 pairs at 5.25 Å", "energy_meV_per_magnetic_atom": -9.8}, {"order": "parallel spins", "energy_meV_per_magnetic_atom": 0}]}, "ground_state": {"method": "r²SCAN+U", "program": "dft", "energy_above_hull_meV_per_atom": 0}, "notes_on_the_results": {"notes": ["By their coarse meshes of k-points, the list's energies can be several meV off.", "Its opposed Fe moments are equal, as in an antiferromagnet, and it counts as ferrimagnetic only because no symmetry relates their sites. Spins are opposed in all of the Fe1–Fe2 pairs at 5.17 Å and in none of the Fe2–Fe2 pairs at 5.18 Å.", "No state is clearly lower than this one, of those found from 35 collinear starts. The list's distances and energies, per Fe, are from rougher runs with fewer k-points, on the structure relaxed from parallel spins. With the full k-points, and relaxed only where that promised a gain, this state lies 10.5 meV per Fe below parallel spins. Relaxing this order promised next to no gain, so its structure is the one to which the parallel start relaxed. The list leaves out further states, from −9.8 up."]}}